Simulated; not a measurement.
{"fragment": "NH3", "formula": "H3N", "face": "β-Mo₂N(001)", "about": "Part of a network of reactions for the thermal atomic layer deposition of Mo2N on itself. The slab was cut from the crystal at rev-vdW-DF2's lattice (a = 4.244, c = 7.987 Å), and is 10.3 Å thick, with its lowest 67% of atoms held and Mo and N outermost. In rev-vdW-DF2 it had the lowest surface energy of 12 endings with the film's own formula, of 8 low-index faces that aren't polar, each in its smallest cell. In rev-vdW-DF2's tests of this slab with Cl, CO and an adatom, a finer k-mesh than the energies' moved an energy of adsorption by up to 0.03 eV (1.3%), a wider cell (where the site was the same) by 0.01 eV (0.4%), and more held layers by 0.01 eV (0.6%), where the percentages are of those energies' mean size. In rev-vdW-DF2 3.5% of the bulk crystal's phonon modes are imaginary, down to 125i cm⁻¹, so it may distort, though this slab didn't. By that functional's static energies this ending would take up more N wherever the film is stable, so a lone fragment here binds to a face that would probably be partly covered. Vibrations are taken on a rigid slab, so by the reduced mass the stretch of a bond to one of its N, other than H's, can be a quarter or more too low. The film is taken to be this form of the crystal, though it may grow in another, or be amorphous.", "method": "Plane-wave PAW DFT. rev-vdW-DF2 made the structures and vibrations, from starts that learned potentials proposed, and r²SCAN+rVV10, optB88-vdW and RPBE are single points on those structures. optB88-vdW is close kin to rev-vdW-DF2, so their agreement shows little, and RPBE has no dispersion, so it binds large fragments too weakly. A star marks what is adsorbed. Each fragment is alone in its cell on a clean face, where a film that grows is crowded and rough. Energies are electronic, with no zero-point energy unless they say so. The slab is Mo72N36, with its lowest 72 atoms held, in a cell of 1.08 nm² by 25 Å, with a dipole correction. Its k-mesh is 2×2 shifted for structures and 3×3 shifted for energies, which are extrapolated from a Gaussian smearing of 0.2 eV. Each energy had a search for lower electronic states. rev-vdW-DF2's also tested for a magnet, and the other methods have spin only where it found one. Free molecules and solids were relaxed in rev-vdW-DF2 too, in cells and meshes of their own, and each method has one cutoff for them and the slab. Atoms count as bonded within 1.22 times the sum of their covalent radii plus 0.1 Å, and hollows of different stacking aren't told apart. Wavenumbers are with the slab held still, so by the reduced mass the stretch of a bond to one of its atoms is too low, by up to about half where that atom is much the lighter.", "search": "The learned potential PET-MAD relaxed 32 starts, which were made by docking it at random sites. It then tried 16 changes to the lowest. Another learned potential relaxed 96 more starts. DFT relaxed 3 of the proposed structures.", "known_errors": ["Against 9 binding energies of H, O and small molecules on Ru, Rh and Ir, derived from measurements, the mean absolute error was 0.33 eV (29% of the mean size) in rev-vdW-DF2, 0.49 (43%) in r²SCAN+rVV10, 0.33 (29%) in optB88-vdW and 0.29 (25%) in RPBE. In rev-vdW-DF2, all of them were too strong. RPBE's error is mostly that of NH₃ and two alkanes, which it binds too weakly or not at all. In rev-vdW-DF2, 7 differences between them of over 0.2 eV (0.61 on average) were 25% off, and 100% had the right sign. So rev-vdW-DF2 missed our pass mark (0.2 eV and 25%, with differences under 50% off and 85% right in sign). Trends between faces are barely tested. No measured case had a halogen, a precursor or a large ligand, or was on Mo or a compound.", "A random 75 early fragments were searched again, about three times as hard and from another seed. In rev-vdW-DF2 that found a state over 0.1 eV lower (3% of a mean formation energy) in 6 of them, by at most 0.8 eV. The larger ones among them had had about 50 to 65 starts on PET-MAD, where later ones have 112."], "adsorption_energy_eV": {"reaction": "NH3(g) → NH3*", "rev-vdW-DF2": -1.28, "r²SCAN+rVV10": -1.35, "optB88-vdW": -1.3, "RPBE": -0.73, "range": "0.62 eV, 53% of their mean size (0.07 eV without RPBE)", "signs": "agree"}, "desorption": {"about": "Whole, by detailed balance with an ideal gas, assuming that every collision sticks with no barrier, on 15 sites a nm². It may react sooner. The adsorbate's atoms vibrate harmonically on a rigid slab, with imaginary modes and those under 50 cm⁻¹ raised to that, which understates the entropy of what is loosely bound.", "°C": [200, 300, 400], "rev-vdW-DF2_zero_point_change_on_adsorbing_eV": 0.11, "free_energy_of_adsorption_at_10_Pa_eV": {"rev-vdW-DF2": [-0.16, 0.06, 0.27], "r²SCAN+rVV10": [-0.23, -0.01, 0.2], "optB88-vdW": [-0.17, 0.05, 0.26], "RPBE": [0.4, 0.61, 0.83]}, "log10_rate_constant_per_s": {"rev-vdW-DF2": [2.6, 4.8, 6.3], "r²SCAN+rVV10": [1.9, 4.2, 5.7], "optB88-vdW": [2.5, 4.7, 6.2], "RPBE": [8.5, 9.7, 10.4], "range": [6.6, 5.5, 4.7], "range_without_RPBE": [0.7, 0.6, 0.6]}}, "in_rev-vdW-DF2": {"bonded": "N to 1 Mo", "bonds_to_the_slab_Å": {"N1–Mo(s)": [2.27]}, "own_bonds_Å": {"N1–H2": 1.02, "N1–H3": 1.02, "N1–H4": 1.03}, "bader_charge_e": 0.07, "bader_charges_e": {"N1": -1.06, "H2": 0.37, "H3": 0.37, "H4": 0.38}, "work_function_eV": {"clean": 4.15, "with_it": 3.51}, "d_band_centre_of_the_bonded_atoms_when_clean_eV": -0.35, "largest_move_of_a_slab_atom_Å": 0.05, "wavenumbers_cm-1": "51 100 138 346 572 594 1168 1584 1587 3319 3428 3435", "poses_and_their_eV_above_it_on_the_structures_mesh": [["N to 1 Mo", 0.0], ["N to 1 Mo", 0.05]], "structure_Å": "N1 0.00 0.00 2.05; H2 0.92 -0.24 2.44; H3 -0.27 0.91 2.43; H4 -0.68 -0.70 2.38; Mo(s) 0.02 0.02 -0.22"}, "doubts": ["Some of these results are doubtful; see the notes after them."], "notes_on_the_results": {"doubts": ["It had the program's warning on its electronic state: density in vacuum."]}, "run_times": ["a search for a fragment's poses with the learned potential PET-MAD (112 atoms): 133 s on 16 vCPUs (AMD EPYC).", "relaxations with a learned potential, and not DFT (112 atoms): 7 s on one shared H100.", "rev-vdW-DF2 relaxation of a slab, 4 runs (108 to 112 atoms): 56 to 418 s each on 16 vCPUs (AMD EPYC, Intel Xeon).", "rev-vdW-DF2 single point on a slab, with a search for lower electronic states, 3 runs (108 to 112 atoms): 35 to 874 s each on 16 vCPUs (AMD EPYC, Intel Xeon).", "r²SCAN+rVV10 single point on a slab, with a search for lower electronic states, 2 runs (108 to 112 atoms): 332 to 737 s each on 16 vCPUs (Intel Xeon).", "optB88-vdW single point on a slab, with a search for lower electronic states, 2 runs (108 to 112 atoms): 58 to 247 s each on 16 vCPUs (AMD EPYC, Intel Xeon).", "RPBE single point on a slab, with a search for lower electronic states, 2 runs (108 to 112 atoms): 119 to 180 s each on 16 vCPUs (Intel Xeon).", "rev-vdW-DF2 force constants of an adsorbate by finite differences in the DFT code (112 atoms): 432 s on 16 vCPUs (AMD EPYC)."]}